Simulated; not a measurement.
{"formula": "CsCuO", "space_group": "Cmcm", "property": "relaxed structure and formation energy", "method": {"name": "r²SCAN+rVV10", "program": "dft", "known_error": "On compounds with a large volume per atom in our tests, it missed measured formation enthalpies by 0.06 eV per atom and volumes by 1.7% on average. Its competing phases and elements may have used one too. Put on one zero, their energies agreed within 0.13 meV per atom in nine of ten, but about one magnetic run in fifty ended in another state."}, "notes": ["The hull is built from a list of measured and predicted phases of these elements, in the same method. Most of those were relaxed by a learned potential and then loosely by DFT, which in a few left the potential's cell as it was.", "In our tests the cohesive energies of 22 transition metals missed by 0.4 eV per atom on average, and a compound carries its elements' errors in proportion.", "The formation energy is relative to bcc Cs, fcc Cu and O₂ molecules.", "r²SCAN binds monovalent Cu in oxides too weakly against divalent Cu and the metal, by about 0.1 eV for each Cu atom in our test against measurement. So it makes Cu₂O unstable against CuO and Cu, though the real one is stable.", "r²SCAN+rVV10 puts Cu's and Ag's filled d levels too high, so such a compound's gap is typically 0.8 to 1.5 eV too narrow, and can close."], "values": {"formation_energy_eV_per_atom": -1.089, "energy_above_hull_meV_per_atom": 0, "cohesive_energy_eV_per_atom": 3.68, "band_gap_eV": 1.18, "gap_is_direct": false, "least_direct_gap_eV": 1.19, "density_g_per_cm3": 4.67, "volume_Å3_per_atom": 25.19, "magnetic_order": "none", "dimensions_of_bonding": 3, "is_polar": false, "nearest_neighbours_Å": {"Cu–O": 1.81, "Cs–O": 3.03}, "neighbours": {"Cs": "4 O (2 at 3.03 and 2 at 3.13 Å) [CsO₄, with angles of 97, 104 and 159°]", "Cu": "2 O at 1.81 Å (180° apart) and 2 Cu at 2.46 Å", "O": "2 Cu at 1.81 Å (86° apart) and 4 Cs (2 at 3.03 and 2 at 3.13 Å) [OCu₂Cs₄ octahedron, angles 83 to 104°]"}, "shortest_distances_of_other_pairs_Å": {"Cs–Cu": 3.49}, "lowest_mixture_of_other_formulas": [{"formula": "Cs3Cu5O4", "space_group": "P2_1/c", "share_of_atoms": 0.667, "formation_energy_eV_per_atom": -0.96, "structure_is_from": "the Materials Project"}, {"formula": "Cs3CuO2", "space_group": "P2_1/c", "share_of_atoms": 0.333, "formation_energy_eV_per_atom": -1.205, "structure_is_by_analogy": true}], "energy_above_that_mixture_meV_per_atom": -48}, "measured": ["Measured at an unlisted temperature: a = 5.899 Å, b = 10.238 Å and c = 5.086 Å (Fischer et al., Zeitschrift für anorganische und allgemeine Chemie 585, 75, 1990; COD 1536958). The relaxed volume is 1.6% smaller. In the measured cell, the relaxed fractional coordinates put every atom within 0.12 Å of its measured place.", "Measured: volume 25.60 Å³/atom (diffraction)."], "structure": {"cell": {"a": 5.958, "b": 10.303, "c": 4.925}, "sites": [["Cs", "4c", 0, 0.317, 0.25], ["Cu", "4a", 0, 0, 0], ["O", "4c", 0, 0.8709, 0.25]], "relaxed_in": "r²SCAN+rVV10", "before_relaxation": {"source": "a measured one from the Crystallography Open Database", "space_group": "Cmcm", "cell": {"a": 5.899, "b": 10.238, "c": 5.086}, "sites": [["Cs", "4c", 0, 0.3285, 0.25], ["Cu", "4a", 0, 0, 0], ["O", "4c", 0, 0.8739, 0.25]]}}, "notes_on_the_results": {"notes": ["DFT reaches this structure both by itself and after a learned potential has taken the relaxation's first steps. No distortion of lower symmetry was looked for, except any that an order of spins or orbitals brings, so the crystal may be unstable against one.", "Another structure of this formula, one built by analogy with a form of RbCuO, in space group I4/mmm, lies 5 meV per atom below the crystal, which counts as a tie, and its volume is about 6% smaller.", "The relaxed crystal is itself among the listed phases, one from the Materials Project, and the Materials Project or the COD lists a sample in its space group.", "No moments survive from a start with parallel spins.", "The band gap is indirect, from Γ to a point near k = (0.01, 0.21, 0). At their nearest, the two edges' k-points lie 0.13 Å⁻¹ apart. The least direct gap lies at a point near k = (0, 0.2, 0). Here k is in the reciprocal axes of the conventional cell."]}, "run_times": {"relaxation_and_ground_state": ["r²SCAN+rVV10 single point, 3 runs (6 atoms): from 7 s (72 k-points, spin-polarised) to 8 s (256 k-points) on 4 vCPUs (AMD EPYC), summing to 23 s.", "r²SCAN+rVV10 relaxation, 2 runs (6 atoms, 5 steps): 9 s (48 k-points) and 10 s (72 k-points) on 4 vCPUs (AMD EPYC).", "r²SCAN+rVV10 single point with band energies, 3 runs (6 atoms, 72 k-points): from 5 s (bands at 20 k-points) to 8 s (bands at 85 k-points) on 4 vCPUs (AMD EPYC), summing to 18 s.", "Together these used 4.0 vCPU-minutes."]}}